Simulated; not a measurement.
{"formula": "Sr3Rh4Bi4", "space_group": "I-43m", "property": "electric field gradients and quadrupole couplings", "method": {"name": "r²SCAN+rVV10", "program": "dft", "known_error": "In our tests on 74 crystals, none a known magnet or with a U, 83 quadrupole couplings lay typically 10% from the measured ones, but small ones can be far off, and in four salts with nearly degenerate d orbitals Fe's Mössbauer splittings were mostly 1.6 to 3 times too large."}, "notes": ["The gradients are for atoms at rest. Vzz is the tensor's principal value of largest size. A coupling is the size of eQVzz/h, for the isotope's tabulated quadrupole moment Q (Stone, IAEA, INDC(NDS)-0833, 2021, and for Bi arXiv:2503.19488). The gradients are calculated with harder PAW data than usual, which can change the gradients at elements other than Bi by about a tenth.", "Spin–orbit coupling is left out, which can move the gradients at and beside Bi. In our tests it moved some heavy elements' by next to nothing, and Bi's in Bi₂Se₃ by over half.", "The gradients are those of the magnetic state, whose order, uneven filling of the orbitals or slight distortion can give a site a gradient or an asymmetry that the structure's symmetry forbids. Where it makes a site's atoms differ, the largest is given. An NQR line leaves out the hyperfine field of that order, which would split it.", "The remaining notes are on the crystal's structure and ground state.", "The magnetic orders were compared without spin–orbit coupling, which is strong on Rh, and can change which is lowest.", "r²SCAN+rVV10 can give a metal moments that are too large, or that the real one lacks, and can choose the wrong order."], "caution": "Some of these results are doubtful; see the notes after them.", "values": {"sites": {"Sr": {"Vzz_1e21_V_per_m2": -11.2, "asymmetry": 0.0, "isotope": "87Sr", "quadrupole_coupling_size_MHz": 82.5, "highest_NQR_line_MHz": 13.8}, "Rh": {"Vzz_1e21_V_per_m2": -0.84, "asymmetry": 0.0}, "Bi": {"Vzz_1e21_V_per_m2": -34.2, "asymmetry": 0.0, "Vzz_axis": "along ⟨111⟩ (towards a neighbouring Rh)", "isotope": "209Bi", "quadrupole_coupling_size_MHz": 349, "highest_NQR_line_MHz": 58.1}}}, "structure": {"cell": {"a": 8.274}, "sites": [["Sr", "6b", 0, 0.5, 0.5], ["Rh", "8c", 0.1262, 0.1262, 0.1262], ["Bi", "8c", 0.3089, 0.3089, 0.3089]], "relaxed_in": "r²SCAN+rVV10", "starting_structure": "a calculated one from the Alexandria database"}, "ground_state": {"method": "r²SCAN+rVV10", "program": "dft", "energy_above_hull_meV_per_atom": 99, "magnetic_order": "ferromagnetic"}, "notes_on_the_results": {"notes": ["Among the atoms of Bi, Vzz lies along 4 different directions.", "By Löwdin's projections, Bi's p orbital along the axis of Vzz holds 1.18 electrons, and the two across it 1.13 each on average. These counts move charge from anions to cations, so they compare only between sites with like neighbours, and to about 0.03 electron. In our tests an imbalance of under 0.2 electron followed the gradient poorly.", "At Sr and Rh, a coarser mesh of k-points may change the gradient by up to a quarter, or by 0.04 × 10²¹ V/m² where it is small.", "The remaining notes are on the crystal's structure and ground state.", "Spin–orbit coupling takes the ground state's density of states at the Fermi level from 0.42 to 0.57 per eV per atom."]}, "run_times": {"this_property": ["r²SCAN+rVV10 single point with electric field gradients, 2 runs (11 atoms, spin-polarised, 800 eV cutoff): 63 s (9×9×9 k-mesh) and 82 s (7×7×7 k-mesh) on 16 vCPUs.", "r²SCAN+rVV10 single point (11 atoms, 8×8×8 k-mesh, spin-polarised): 63 s on 16 vCPUs (Intel Xeon).", "Together these used 55 vCPU-minutes."]}}